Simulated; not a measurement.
{"formula": "Sc5CoIn4", "space_group": "P4/mmm", "property": "magnetocrystalline anisotropy and orbital moments", "method": {"name": "r²SCAN with spin–orbit coupling, in the projected form, by second variation, summed by tetrahedra", "program": "dft", "known_error": "On 20 ferromagnetic metals in our tests, given their measured structures and orders, it had the measured easy direction for 16 and the anisotropy constant within a factor of two for 10, but another order can reverse its sign. r²SCAN has no unique form for spins that can tilt. On 60 random magnets with small cells, in the DFT code but with smearing, older PAW data and coarser k-meshes, the spin–orbit part in its multicollinear form, which we trust less, differed from the projected form's by a median of 21%, and had the other sign for 6. In the projected form, second variation came within 10% of self-consistent runs for 56 of the 58 of those that had both."}, "notes": ["The anisotropy is for 0 K, and includes the dipolar energy. We haven't tested the orbital moments against measurements.", "An element's sites are numbered as they come in the structure.", "The remaining notes are on the crystal's structure and ground state.", "r²SCAN puts the magnetic metals Cr, Fe and Co too low in energy beside many of their compounds, so one that has been made can seem unstable, most of all where that element is among its competing phases.", "r²SCAN can give a metal moments that are too large, or that the real one lacks, and can choose the wrong order."], "caution": "The crystal's structure or ground state is in some doubt; see the notes after the results.", "structure": {"cell": {"a": 3.249, "c": 19.94}, "sites": [["Sc", "1a", 0, 0, 0], ["Sc", "2g", 0, 0, 0.2141], ["Sc", "2g", 0, 0, 0.4247], ["Co", "1d", 0.5, 0.5, 0.5], ["In", "2h", 0.5, 0.5, 0.1069], ["In", "2h", 0.5, 0.5, 0.3188]], "relaxed_in": "r²SCAN", "starting_structure": "a calculated one from the Alexandria database"}, "values": {"anisotropy_constant_MJ_per_m3": -0.0013, "anisotropy_energy_meV_per_magnetic_atom": -0.0017, "easy_plane_at_right_angles_to": "c", "direction_is_clear_of_the_k_point_error": false, "orbital_moments_μB": {"spins along c": {"Sc1": -0.005, "Sc2": -0.007, "Sc3": -0.006, "Co": 0.048, "In1": -0.002, "In2": -0.002}, "spins along a": {"Sc1": 0.0, "Sc2": 0.0, "Sc3": -0.002, "Co": 0.057, "In1": -0.003, "In2": -0.002}}}, "ground_state": {"method": "r²SCAN", "program": "dft", "energy_above_hull_meV_per_atom": 3, "magnetic_order": "ferrimagnetic", "kind_of_order_is_decided_in_this_method": false}, "notes_on_the_results": {"notes": ["Spin–orbit coupling is added to the collinear state by second variation. In r²SCAN the spin moments within atomic spheres are Sc1 0.35, Sc2 0.34, Sc3 0.12, Co −1.60, In2 −0.04 μB. The magnetic atoms are taken to be those of Co.", "The spins come out lying in the plane at right angles to c. Along c they cost 0.0017 meV per magnetic atom more, so K = −0.0013 MJ/m³, to within about 0.0245 from the k-points and how they are summed. K is too near its error, so which direction is easier isn't settled.", "In meV per magnetic atom, the energy along a less that along c is made of +0.0363 from spin–orbit coupling in second variation with smearing, −0.0140 from removing the smearing and −0.0241 from the dipolar fields between the atoms (without a sample's shape). Half the change in each element's spin–orbit energy is Sc −0.0057, Co −0.0415, In +0.0936. That splits what two elements cause together equally between them, and would add up to the first part if second order were exact.", "Orbital moments are means over a site's atoms, projected on orthogonalised (Löwdin) atomic orbitals, in second variation, and positive where parallel to the atom's spin.", "The dipolar part is summed over the spin density of the run without spin–orbit coupling. It leaves out each atom's field on itself, taking an atom to be all the points that lie nearest to it. With touching spheres as the atoms, it would be −0.0244 meV per magnetic atom, in place of −0.0241.", "In its projected form, r²SCAN sees the spin density only along the direction that is being tested, so a tilt of the spins away from that direction has no exchange field.", "The finest k-mesh has 1,568 points. The directions' energies are summed on it by tetrahedra, which have no smearing but converge more slowly with the k-mesh. The density, the spin and orbital moments and the elements' shares have a Gaussian smearing of 0.1 eV. The PAW data and the cutoff, of 561 eV, are the defaults of the DFT code.", "The remaining notes are on the crystal's structure and ground state.", "The magnetic order is undecided, since the lowest states are too close to rank with confidence."]}, "run_times": {"this_property": ["r²SCAN single point (10 atoms, 196 k-points, spin-polarised): 37 s on 4 vCPUs (Intel Xeon).", "NumPy and SciPy, dipolar sum over the spin density: 8 s on 4 vCPUs (Intel Xeon).", "r²SCAN single point with force-theorem magnetic anisotropy, continued from the converged state, 2 runs (10 atoms, 196 k-points, spin-polarised): 93 s and 4.0 min (1,568-point k-mesh for the non-self-consistent bands) on 4 vCPUs (Intel Xeon).", "Together these used 25 vCPU-minutes."]}}